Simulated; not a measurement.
{"formula": "BaMnSbF", "space_group": "P4/nmm", "property": "band gap and magnetic moments under pressure", "method": {"name": "r²SCAN+rVV10, from cells of slightly less and more volume with the shape and atoms relaxed, at 0 K", "program": "dft", "known_error": "In our tests of r²SCAN on nine mostly stiff crystals without moments, the gap's dE/d ln V was on average 1.0 eV from the measured one and its dE/dP 7 meV per GPa, though a soft crystal's error per GPa can be many times that, and those tests say nothing of a magnet's slopes."}, "notes": ["The slopes leave out spin–orbit coupling, which can change them.", "The remaining notes are on the crystal's structure and ground state.", "Without a U, the gap in r²SCAN+rVV10 of a compound with moments on an open d shell can be several times too narrow.", "With spin–orbit coupling a gap in r²SCAN+rVV10 is usually too narrow, so it needn't be nearer the real one than the gap without.", "r²SCAN+rVV10 can choose the wrong magnetic order, or give one to a crystal that really has none."], "caution": "Some of these results are doubtful; see the notes after them.", "values": {"gap_slope_with_pressure_meV_per_GPa": -15.3, "gap_slope_with_log_volume_eV": 0.73, "least_direct_gap_slope_with_log_volume_eV": 0.8, "log_moment_slope_with_log_volume": 0.21, "hydrostatic_bulk_modulus_GPa": 47.6}, "structure": {"origin_choice": 2, "cell": {"a": 4.459, "c": 9.727}, "sites": [["Ba", "2c", 0.25, 0.25, 0.3535], ["Mn", "2a", 0.75, 0.25, 0], ["Sb", "2c", 0.25, 0.25, 0.8338], ["F", "2b", 0.75, 0.25, 0.5]], "relaxed_in": "r²SCAN+rVV10", "starting_structure": "a calculated one from the Materials Project"}, "ground_state": {"method": "r²SCAN+rVV10", "program": "dft", "energy_above_hull_meV_per_atom": 0, "band_gap_eV": 1.08, "band_gap_with_spin_orbit_eV": 0.98, "magnetic_order": "antiferromagnetic"}, "notes_on_the_results": {"notes": ["With 2% less and more volume (steps of 0.02 in ln V), and the shape and atoms relaxed, in the same magnetic order, the pressure changes by +0.99 and −0.91 GPa, which is a bulk modulus of 47.6 GPa. Each 1% of volume changes a by 0.25% and c by 0.51%.", "The r²SCAN+rVV10 gap changes by −15 meV when squeezed and by +14 meV when stretched, so dE/d ln V is 0.73 eV and dE/dP is −15.3 meV per GPa.", "The least direct gap changes by −16 meV when squeezed and by +16 meV when stretched, so its dE/d ln V is 0.80 eV and its dE/dP is −16.7 meV per GPa.", "The integral of the spin density's size, which is 1.16 μB per atom, changes by −0.43% when squeezed and by +0.41% when stretched, so d ln m/d ln V is 0.21.", "A slope of under 1 eV in the volume is within the method's error, so even its sign is unsure."]}, "run_times": {"this_property": ["r²SCAN+rVV10 relaxation in a fixed cell, 5 runs (8 atoms, 196 k-points, spin-polarised): from 10 s (1 step) to 31 s (3 steps) on 16 vCPUs (AMD EPYC), summing to 95 s.", "r²SCAN+rVV10 single point with band energies, 3 runs (8 atoms, 196 k-points, bands at 31 k-points, spin-polarised): 11 to 13 s each on 16 vCPUs (AMD EPYC), summing to 35 s.", "Together these used 35 vCPU-minutes."]}}